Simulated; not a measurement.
{"material": "amorphous Y₀.₇P₀.₃O₁.₈ on monolayer WSe₂", "family": "amorphous insulators on monolayer channels", "design": {"channel": "WSe2", "host": "Y", "guest": "P", "share": 0.3, "nitrogen": 0}, "what": "one periodic stack of amorphous Y₀.₇P₀.₃O₁.₈ and monolayer WSe₂, with two interfaces", "formula": "W12Y31H8O83P13Se24", "method": "A stack is periodic, with one perfect trigonal prismatic sheet of 12 formula units between the two faces of a film of the insulator. The film was melted and quenched alone by the learned potential PET-MAD, with every mass set to 25 u, and four hydrogens on each face, which extra anions balance (two H₂O in an oxide). Restraints kept it within 21 Å, the anions apart, and each hydrogen on an anion near its face. That potential, with D3's dispersion, laid the sheet on the film and set the stack's height. Then r²SCAN+rVV10 relaxed its atoms for up to about eight steps at Γ, and r²SCAN at one other k-point lined up the sheet and the film's middle by the potentials at their atoms. The insulator's edges are medians over 6 cells of the glass alone, which PET-MAD quenched and r²SCAN relaxed. They are from PBE0 with 1/ε∞ of exact exchange, in one snapshot of PET-MAD's zero-point and 300 K vibrations. The sheet is cut from the 2H crystal, as r²SCAN+rVV10 relaxes that. Its edges are the free sheet's in HSE06, each moved as spin–orbit coupling moves r²SCAN's. The code is our DFT code, but for the crystal, the spin–orbit shifts and the glass's ε∞, which are VASP's.", "check_against_measurements": {"summary": "This method failed its check, against 20 barriers for holes by photoemission on MoS₂ and WS₂ of one or more layers. A change of insulator was 1.31 eV off (root mean square), where 0.5 was allowed and predicting no change gives 1.28. The values were 1.0 eV off, and the worst, one each of TiO₂ and ZnO, 2.5 eV. Three changes of channel on silica were 0.95 eV off, against 0.57. Six conduction edges by internal photoemission were from 0.4 eV too low to 1.4 eV too high. These figures are from before hydrogen was tethered to the anions in the melt. The channel's gap, which the barrier for electrons subtracts, is unchecked, as are the density, the permittivity and the bonds.", "properties": {}}, "caveats": ["The barriers rest on the dipoles of the film's faces, which the potential and the assumed amount of hydrogen set, and the standard errors leave that out. The potential feels no long-range field, and nothing keeps a film unpolarised. So a stack's barriers are for the film's middle, between faces whose own can differ by 2 eV. An insulator that is grown on a sheet may meet it quite differently, and its screening of the sheet's gap isn't included.", "A stack has a gap if r²SCAN gives it over 0.3 eV at its one k-point. The others are averaged in, and the mean is unsound if they are the majority.", "By our own rule, a cell is partly crystallised if its cations' strongest Bragg peak is over half a perfect crystal's. Glassy ones have 0.15 to 0.4 of it, and some lie between.", "The hybrid's gaps of these glasses can miss those of real films by about 2 eV either way. Silica's is 9.9 eV against a measured 8.9 (Afanas'ev and Stesmans, 2000).", "The quick quench leaves defects in some films, such as molecules of water, or silicon with under four anions."], "this_stack": {"electron_barrier_ev": 2.108, "hole_barrier_ev": 3.188, "r2scan_gap_at_one_k_point_ev": 2.175}, "mean_of_all_stacks": {"electron_barrier_ev": 3.003, "hole_barrier_ev": 2.295, "percent_with_a_gap": 81.25}, "partly_crystallised": false, "strongest_bragg_peak_of_the_cations": 0.184, "closest_pair_across_without_hydrogen": {"atoms": "Se–O", "angstrom": 2.99}, "hydrogens_on_no_anion": 0, "oxygens_with_two_or_more_hydrogens": 0, "quench_ps": 14.4, "structure_from_learned_potential": {"lattice_angstrom": [[11.424, 0.0, 0.0], [-5.712, 9.894, 0.0], [0.0, 0.0, 25.528]], "sites_fractional": [["W", 0.1916, 0.6865, 0.0576], ["Se", 0.8605, 0.3535, 0.9908], ["Se", 0.8569, 0.3505, 0.1212], ["W", 0.358, 0.0177, 0.0558], ["Se", 0.0253, 0.6847, 0.9918], ["Se", 0.0239, 0.685, 0.1223], ["W", 0.1908, 0.1835, 0.0563], ["Se", 0.8586, 0.8498, 0.9899], ["Se", 0.8568, 0.8512, 0.1207], ["W", 0.359, 0.518, 0.0574], ["Se", 0.0268, 0.1859, 0.9908], ["Se", 0.0237, 0.1831, 0.1211], ["W", 0.5236, 0.851, 0.055], ["Se", 0.1929, 0.5192, 0.9938], ["Se", 0.1912, 0.5185, 0.1225], ["W", 0.525, 0.351, 0.0561], ["Se", 0.1905, 0.017, 0.9909], ["Se", 0.1914, 0.0168, 0.1212], ["W", 0.6909, 0.6838, 0.0557], ["Se", 0.3573, 0.3512, 0.9918], ["Se", 0.3583, 0.35, 0.1214], ["W", 0.8602, 0.0179, 0.0545], ["Se", 0.5231, 0.6826, 0.9907], ["Se", 0.5259, 0.6871, 0.1212], ["W", 0.6915, 0.1861, 0.0548], ["Se", 0.3553, 0.8495, 0.9906], ["Se", 0.3602, 0.8533, 0.1215], ["W", 0.8579, 0.5186, 0.0564], ["Se", 0.5235, 0.1845, 0.9901], ["Se", 0.5255, 0.184, 0.1207], ["W", 0.024, 0.8508, 0.0563], ["Se", 0.6914, 0.5174, 0.9908], ["Se", 0.6909, 0.518, 0.1213], ["W", 0.0247, 0.3506, 0.0568], ["Se", 0.6917, 0.0179, 0.9898], ["Se", 0.6939, 0.0195, 0.1177], ["P", 0.188, 0.4576, 0.6398], ["Y", 0.5469, 0.7455, 0.3874], ["O", 0.9937, 0.3747, 0.8251], ["Y", 0.9739, 0.5686, 0.6269], ["O", 0.8651, 0.7485, 0.7238], ["O", 0.0886, 0.8896, 0.2863], ["Y", 0.5807, 0.3679, 0.8016], ["P", 0.9086, 0.5208, 0.5001], ["O", 0.3104, 0.1829, 0.2424], ["O", 0.8569, 0.5525, 0.332], ["Y", 0.0873, 0.181, 0.7227], ["O", 0.6428, 0.2993, 0.7268], ["Y", 0.1034, 0.873, 0.6991], ["O", 0.4487, 0.7618, 0.3199], ["O", 0.4356, 0.6974, 0.5453], ["O", 0.7998, 0.5355, 0.7841], ["Y", 0.257, 0.8901, 0.4348], ["O", 0.3187, 0.7599, 0.2277], ["O", 0.2814, 0.4457, 0.6017], ["O", 0.0297, 0.2483, 0.4078], ["O", 0.5008, 0.2502, 0.5221], ["O", 0.1012, 0.9126, 0.4762], ["Y", 0.9445, 0.9612, 0.8225], ["O", 0.5934, 0.3369, 0.4311], ["O", 0.2854, 0.9272, 0.3431], ["O", 0.676, 0.1519, 0.6645], ["O", 0.2525, 0.1054, 0.5708], ["O", 0.8657, 0.3104, 0.7241], ["Y", 0.2931, 0.3151, 0.5381], ["O", 0.4592, 0.1967, 0.6331], ["O", 0.0632, 0.1929, 0.5674], ["O", 0.2876, 0.9533, 0.6302], ["O", 0.4315, 0.1003, 0.442], ["O", 0.4863, 0.8737, 0.6812], ["O", 0.0151, 0.7682, 0.6236], ["O", 0.9324, 0.1183, 0.6534], ["P", 0.1348, 0.8254, 0.3275], ["O", 0.7505, 0.767, 0.8267], ["O", 0.2828, 0.8963, 0.7401], ["O", 0.1068, 0.9996, 0.8681], ["Y", 0.277, 0.6042, 0.279], ["O", 0.9994, 0.2176, 0.3106], ["O", 0.8125, 0.3569, 0.2657], ["O", 0.8075, 0.4308, 0.5413], ["O", 0.5488, 0.5545, 0.7874], ["Y", 0.469, 0.0805, 0.7142], ["O", 0.6281, 0.3724, 0.3186], ["O", 0.6003, 0.097, 0.3191], ["Y", 0.9546, 0.2321, 0.4887], ["P", 0.9028, 0.6601, 0.7554], ["O", 0.7316, 0.1728, 0.4829], ["Y", 0.9256, 0.8873, 0.4318], ["Y", 0.4347, 0.3669, 0.295], ["O", 0.2808, 0.822, 0.5287], ["O", 0.0571, 0.7993, 0.3802], ["O", 0.7807, 0.3904, 0.6445], ["O", 0.9109, 0.0433, 0.2408], ["O", 0.6188, 0.7852, 0.7486], ["Y", 0.4011, 0.8326, 0.6026], ["Y", 0.1072, 0.0931, 0.2839], ["O", 0.1509, 0.2873, 0.8007], ["Y", 0.2714, 0.3923, 0.4013], ["O", 0.8409, 0.1777, 0.5731], ["Y", 0.4344, 0.9218, 0.2798], ["Y", 0.7919, 0.1903, 0.8011], ["P", 0.3093, 0.1008, 0.6246], ["O", 0.0275, 0.6286, 0.5355], ["O", 0.7401, 0.744, 0.3931], ["Y", 0.0378, 0.5444, 0.3801], ["Y", 0.0956, 0.6041, 0.8099], ["O", 0.2671, 0.5953, 0.7825], ["O", 0.0949, 0.0132, 0.758], ["Y", 0.1304, 0.8682, 0.5532], ["O", 0.5662, 0.9983, 0.5685], ["O", 0.6188, 0.9918, 0.2295], ["O", 0.0303, 0.3627, 0.6183], ["O", 0.8122, 0.3362, 0.3635], ["Y", 0.4176, 0.8035, 0.7674], ["O", 0.1852, 0.3867, 0.4893], ["Y", 0.7826, 0.143, 0.2775], ["P", 0.7763, 0.401, 0.3163], ["O", 0.9894, 0.6213, 0.717], ["P", 0.6161, 0.7088, 0.7991], ["Y", 0.6903, 0.5381, 0.3904], ["O", 0.9783, 0.4499, 0.4717], ["O", 0.5514, 0.9191, 0.4289], ["O", 0.6064, 0.0316, 0.7648], ["O", 0.1942, 0.5962, 0.6349], ["O", 0.9416, 0.1553, 0.8592], ["O", 0.2565, 0.2559, 0.3365], ["O", 0.1868, 0.4951, 0.3553], ["O", 0.1996, 0.6828, 0.4308], ["Y", 0.6535, 0.2159, 0.5662], ["O", 0.4173, 0.1664, 0.7819], ["P", 0.9554, 0.1468, 0.3639], ["O", 0.6875, 0.2791, 0.848], ["Y", 0.6362, 0.1368, 0.4018], ["O", 0.4873, 0.5069, 0.528], ["O", 0.2195, 0.1091, 0.6679], ["O", 0.2982, 0.8299, 0.8367], ["P", 0.7483, 0.2946, 0.691], ["P", 0.0628, 0.2956, 0.8459], ["O", 0.3806, 0.4931, 0.2451], ["O", 0.1869, 0.4013, 0.6929], ["O", 0.9957, 0.0354, 0.3652], ["O", 0.1649, 0.3755, 0.8883], ["P", 0.469, 0.2419, 0.4636], ["O", 0.644, 0.7461, 0.4953], ["O", 0.8728, 0.016, 0.4779], ["Y", 0.7076, 0.9791, 0.701], ["O", 0.1297, 0.6923, 0.3114], ["O", 0.0172, 0.7548, 0.795], ["O", 0.3507, 0.2703, 0.4569], ["O", 0.8016, 0.082, 0.3671], ["O", 0.4887, 0.5099, 0.3649], ["P", 0.9645, 0.2031, 0.6038], ["Y", 0.242, 0.9898, 0.816], ["O", 0.8794, 0.0731, 0.7583], ["O", 0.5096, 0.7188, 0.8346], ["O", 0.861, 0.5836, 0.4585], ["Y", 0.3465, 0.4965, 0.8335], ["Y", 0.6608, 0.9556, 0.5011], ["O", 0.4128, 0.6088, 0.4559], ["P", 0.5002, 0.6364, 0.5076], ["Y", 0.2194, 0.6051, 0.5005], ["O", 0.4416, 0.376, 0.8628], ["O", 0.1277, 0.6153, 0.8908], ["H", 0.8722, 0.971, 0.2155], ["H", 0.4026, 0.5059, 0.2084], ["H", 0.3218, 0.1621, 0.2069], ["H", 0.6145, 0.9295, 0.2034], ["H", 0.729, 0.3222, 0.8806], ["H", 0.2907, 0.7902, 0.8711], ["H", 0.3902, 0.3053, 0.8877], ["H", 0.1027, 0.5337, 0.9099]]}, "structure_after_r2scan": {"lattice_angstrom": [[11.424, 0.0, 0.0], [-5.712, 9.894, 0.0], [0.0, 0.0, 25.528]], "sites_fractional": [["W", 0.2571, 0.6952, 0.0563], ["Se", 0.9257, 0.3615, 0.9904], ["Se", 0.9237, 0.3601, 0.1214], ["W", 0.4251, 0.027, 0.0555], ["Se", 0.0906, 0.6943, 0.9904], ["Se", 0.0908, 0.6941, 0.1222], ["W", 0.2569, 0.1937, 0.0564], ["Se", 0.9239, 0.8596, 0.9899], ["Se", 0.9239, 0.8604, 0.1214], ["W", 0.4254, 0.5277, 0.0572], ["Se", 0.0915, 0.193, 0.9905], ["Se", 0.0902, 0.1925, 0.122], ["W", 0.5897, 0.8604, 0.0552], ["Se", 0.2596, 0.5275, 0.9926], ["Se", 0.2563, 0.5279, 0.1218], ["W", 0.5911, 0.3602, 0.0562], ["Se", 0.257, 0.0272, 0.9906], ["Se", 0.2578, 0.0257, 0.1209], ["W", 0.7573, 0.6942, 0.0559], ["Se", 0.4239, 0.3608, 0.9915], ["Se", 0.4249, 0.36, 0.122], ["W", 0.9256, 0.0269, 0.0554], ["Se", 0.5899, 0.6928, 0.9905], ["Se", 0.592, 0.6962, 0.1218], ["W", 0.7576, 0.1947, 0.0553], ["Se", 0.4228, 0.8598, 0.9897], ["Se", 0.4236, 0.8604, 0.1211], ["W", 0.9249, 0.5281, 0.0561], ["Se", 0.5907, 0.1945, 0.9901], ["Se", 0.5913, 0.1932, 0.1214], ["W", 0.0897, 0.8592, 0.0559], ["Se", 0.7575, 0.5271, 0.9906], ["Se", 0.7579, 0.5276, 0.1215], ["W", 0.0906, 0.3587, 0.0563], ["Se", 0.7578, 0.0272, 0.9899], ["Se", 0.7591, 0.0282, 0.1195], ["P", 0.1834, 0.4616, 0.6403], ["Y", 0.5294, 0.736, 0.3851], ["O", 0.9738, 0.3816, 0.832], ["Y", 0.9712, 0.5696, 0.6361], ["O", 0.8584, 0.7605, 0.7296], ["O", 0.0731, 0.8816, 0.2855], ["Y", 0.5517, 0.3755, 0.8015], ["P", 0.8881, 0.5106, 0.4995], ["O", 0.2912, 0.1754, 0.2425], ["O", 0.839, 0.5434, 0.3314], ["Y", 0.0681, 0.1843, 0.7248], ["O", 0.619, 0.31, 0.7241], ["Y", 0.0861, 0.8781, 0.7], ["O", 0.4331, 0.7556, 0.3178], ["O", 0.427, 0.6982, 0.543], ["O", 0.7729, 0.5404, 0.7857], ["Y", 0.239, 0.8825, 0.4337], ["O", 0.298, 0.7523, 0.227], ["O", 0.2684, 0.4521, 0.5977], ["O", 0.0113, 0.2394, 0.4078], ["O", 0.4743, 0.2348, 0.5209], ["O", 0.083, 0.9014, 0.4762], ["Y", 0.9227, 0.9635, 0.8226], ["O", 0.5747, 0.3339, 0.4318], ["O", 0.2703, 0.9169, 0.3416], ["O", 0.6556, 0.1605, 0.6638], ["O", 0.2251, 0.0946, 0.5695], ["O", 0.8415, 0.3167, 0.7252], ["Y", 0.2759, 0.3089, 0.5372], ["O", 0.4386, 0.193, 0.6289], ["O", 0.047, 0.1977, 0.569], ["O", 0.2703, 0.9483, 0.6284], ["O", 0.4135, 0.0946, 0.4386], ["O", 0.469, 0.8828, 0.6814], ["O", 0.0008, 0.7626, 0.6268], ["O", 0.9144, 0.1268, 0.6544], ["P", 0.1192, 0.8171, 0.3264], ["O", 0.7251, 0.7747, 0.8295], ["O", 0.2634, 0.9026, 0.7411], ["O", 0.089, 0.0113, 0.8681], ["Y", 0.2573, 0.5973, 0.2789], ["O", 0.9825, 0.2096, 0.3108], ["O", 0.7958, 0.3465, 0.2666], ["O", 0.77, 0.4141, 0.5325], ["O", 0.5231, 0.5649, 0.7897], ["Y", 0.4484, 0.0889, 0.7134], ["O", 0.6101, 0.3624, 0.3186], ["O", 0.5857, 0.0881, 0.3178], ["Y", 0.935, 0.2226, 0.4883], ["P", 0.8868, 0.6657, 0.7617], ["O", 0.7133, 0.1591, 0.4814], ["Y", 0.9077, 0.8781, 0.4317], ["Y", 0.4162, 0.3579, 0.2949], ["O", 0.2596, 0.8098, 0.5305], ["O", 0.0423, 0.7929, 0.3793], ["O", 0.7689, 0.4008, 0.6441], ["O", 0.8925, 0.0309, 0.2418], ["O", 0.6015, 0.7956, 0.7491], ["Y", 0.3868, 0.8305, 0.6023], ["Y", 0.0899, 0.0845, 0.2838], ["O", 0.1213, 0.2915, 0.8011], ["Y", 0.2526, 0.3855, 0.4005], ["O", 0.8312, 0.1958, 0.5739], ["Y", 0.4205, 0.9156, 0.2768], ["Y", 0.7704, 0.1976, 0.803], ["P", 0.2887, 0.0937, 0.6221], ["O", 0.9993, 0.6105, 0.5398], ["O", 0.7241, 0.7374, 0.3909], ["Y", 0.0186, 0.5388, 0.3811], ["Y", 0.0871, 0.612, 0.8135], ["O", 0.2457, 0.6025, 0.7766], ["O", 0.0773, 0.017, 0.7593], ["Y", 0.1074, 0.854, 0.5534], ["O", 0.556, 0.9933, 0.5687], ["O", 0.6057, 0.9877, 0.2256], ["O", 0.0226, 0.3721, 0.6215], ["O", 0.794, 0.3286, 0.3645], ["Y", 0.3997, 0.8123, 0.7654], ["O", 0.1683, 0.3786, 0.4881], ["Y", 0.7672, 0.1334, 0.2762], ["P", 0.7583, 0.3913, 0.3166], ["O", 0.9771, 0.6272, 0.7246], ["P", 0.5927, 0.7186, 0.8004], ["Y", 0.675, 0.532, 0.3897], ["O", 0.9635, 0.4426, 0.4729], ["O", 0.5302, 0.9082, 0.4277], ["O", 0.5876, 0.0436, 0.7643], ["O", 0.192, 0.6015, 0.6401], ["O", 0.9111, 0.1525, 0.8591], ["O", 0.2388, 0.2468, 0.3369], ["O", 0.1689, 0.4899, 0.3559], ["O", 0.182, 0.6757, 0.432], ["Y", 0.6329, 0.2106, 0.5653], ["O", 0.395, 0.1738, 0.7805], ["P", 0.9378, 0.1379, 0.3639], ["O", 0.6596, 0.2847, 0.8467], ["Y", 0.6178, 0.126, 0.4006], ["O", 0.4695, 0.5001, 0.5264], ["O", 0.2043, 0.1043, 0.6675], ["O", 0.28, 0.8356, 0.8371], ["P", 0.7266, 0.3029, 0.6906], ["P", 0.0367, 0.292, 0.849], ["O", 0.3549, 0.4799, 0.2468], ["O", 0.187, 0.3985, 0.6912], ["O", 0.9786, 0.027, 0.3655], ["O", 0.1376, 0.3546, 0.8927], ["P", 0.4485, 0.234, 0.462], ["O", 0.6293, 0.7357, 0.4919], ["O", 0.8549, 0.0061, 0.4789], ["Y", 0.6899, 0.9898, 0.7013], ["O", 0.1103, 0.6822, 0.3112], ["O", 0.9943, 0.7521, 0.8046], ["O", 0.3296, 0.2617, 0.4557], ["O", 0.784, 0.0721, 0.3668], ["O", 0.4717, 0.5033, 0.3644], ["P", 0.9506, 0.2128, 0.605], ["Y", 0.2246, 0.9988, 0.8176], ["O", 0.8599, 0.0784, 0.7586], ["O", 0.4869, 0.7346, 0.8342], ["O", 0.8556, 0.5825, 0.4559], ["Y", 0.3161, 0.5141, 0.8386], ["Y", 0.6403, 0.9438, 0.4996], ["O", 0.3947, 0.6018, 0.4548], ["P", 0.4847, 0.6302, 0.5055], ["Y", 0.2017, 0.5954, 0.5009], ["O", 0.403, 0.378, 0.8597], ["O", 0.1913, 0.604, 0.8835], ["H", 0.8512, 0.9563, 0.2177], ["H", 0.3657, 0.4833, 0.2093], ["H", 0.3031, 0.1523, 0.2074], ["H", 0.6044, 0.923, 0.2013], ["H", 0.6946, 0.3227, 0.8808], ["H", 0.2968, 0.8069, 0.8707], ["H", 0.3407, 0.3021, 0.8807], ["H", 0.1434, 0.5308, 0.908]]}, "definitions": "The barrier for holes is the channel's valence edge less the insulator's, and that for electrons is the insulator's conduction edge less the channel's. By our own rule, the glass's valence edge passes over one filled level for every 20 anions, which in oxides usually puts it 0.2 to 0.7 eV under the highest, and with nitrogen can put it further. Its conduction edge passes over up to as many empty levels that are spread over fewer than ten atoms.", "run_times": ["r²SCAN and HSE06 on the channel in our DFT code, 2 runs (3 to 12 atoms): 24 to 45 s each on 16 vCPUs (AMD EPYC, Intel Xeon).", "melt, quench and vibrations of the glass with PET-MAD, 6 runs (101 atoms): 1,452 to 2,289 s each on 4 vCPUs (AMD EPYC).", "r²SCAN relaxation of the glass in our DFT code, 6 runs (101 atoms): 129 to 437 s each on 16 vCPUs (AMD EPYC).", "levels of the glass in our DFT code, once with HSE06 and twice with dielectric-dependent PBE0, 6 runs (101 atoms): 184 to 382 s each on 16 vCPUs (AMD EPYC).", "melt and quench of the film with PET-MAD, 16 runs (135 atoms): 2,142 to 3,860 s each on 4 vCPUs (AMD EPYC).", "relaxation of the sheet on the film with PET-MAD and D3, 16 runs (171 atoms): 523 to 756 s each on 4 vCPUs (AMD EPYC).", "r²SCAN+rVV10 relaxation of the stack in our DFT code, 16 runs (171 atoms): 76 to 296 s each on 16 vCPUs (AMD EPYC, Intel Xeon)."]}